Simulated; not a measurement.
{"formula": "ZnGe2F6", "space_group": "C2/c", "property": "large polarons", "method": {"name": "r²SCAN+rVV10, by Fröhlich's model and Feynman's solution of it, from the band masses, the Born charges and the vibrations at Γ, with the response to a field in r²SCAN", "program": "dft", "known_error": "In our tests on six simple semiconductors and halides, the electrons' coupling lay within 20% of the value that follows from measurements in five (listed by Devreese, arXiv:cond-mat/0004497) and was half of it in CuCl (whose measured phonon we took from memory), and holes, edges of d or f bands and compounds of Pb, Bi or Po weren't tested."}, "notes": ["Masses are in electron masses, at the polar phonons' energy from each band edge, and α is the Fröhlich coupling. The model leaves out short-range forces, which can trap a carrier whatever its α.", "Here k is in the reciprocal vectors of the cell that is given.", "The remaining notes are on the crystal's structure and ground state.", "The gap of a halide in r²SCAN+rVV10 is typically 25 to 35% too narrow, by our tests."], "caution": "Some of these results are doubtful; see the notes after them.", "values": {"electron_frohlich_coupling": null, "electron_polaron_binding_meV": null, "electron_polaron_mass_m_e": null, "hole_frohlich_coupling": 6.5, "hole_polaron_binding_meV": null, "hole_polaron_mass_m_e": null, "mean_longitudinal_polar_phonon_meV": 40}, "structure": {"cell": {"a": 10.577, "b": 12.151, "c": 5.927, "beta": 126.97}, "sites": [["Zn", "4e", 0, 0.054, 0.25], ["Ge", "8f", 0.1818, 0.3806, 0.1847], ["F", "8f", 0.1039, 0.0698, 0.6863], ["F", "8f", 0.1856, 0.1489, 0.4117], ["F", "8f", 0.1494, 0.5157, 0.2664]], "relaxed_in": "r²SCAN+rVV10", "starting_structure": "a calculated one from the Alexandria database"}, "ground_state": {"method": "r²SCAN+rVV10", "program": "dft", "energy_above_hull_meV_per_atom": 120, "magnetic_order": "none"}, "notes_on_the_results": {"notes": ["ε∞ is 2.39 and ε₀ is 6.07, and 1/ε∞ − 1/ε₀, as a mean over directions, is 0.248. The longitudinal polar modes that screen most lie between 15 and 75 meV. One mean stands for them only roughly.", "Electrons, at the zone-boundary point k = (0, 1, 0): the conductivity mass is 1.2, and α uses ⟨√m⟩² = 1.4. Summed over the polar modes, α is 5.79, and with a mean phonon of 40 meV the length √(ħ/2mω) is 8.2 Å. The polaron is bound by 258 meV, and its mass is 10. With the band's anisotropy, the coupling is taken to add to the polaron's mass as α = 6.38 would in a round band. By direction and band, the masses run from about 0.79 to 7.1 or more, so one mass stands for them only roughly. The polaron's binding and mass are unsure, since so strongly coupled a carrier may well trap itself and hop, which a large polaron's model doesn't describe. None of these numbers for the electrons counts as a value, since in r²SCAN+rVV10 another valley at a point near k = (0.09, 0, 0.44), or a flat stretch of the band, lies within 0.05 eV of their edge, and the model leaves that out.", "Holes, at the zone-boundary point k = (0, 1, 0): the conductivity mass is 1.7, and α uses ⟨√m⟩² = 1.9. Summed over the polar modes, α is 6.50, and with a mean phonon of 40 meV the length √(ħ/2mω) is 7.1 Å. The polaron is bound by 298 meV, and its mass is 38. With the band's anisotropy, the coupling is taken to add to the polaron's mass as α = 7.57 would in a round band. By direction and band, the masses run from about 0.91 to 4.7 or more, so one mass stands for them only roughly. The polaron's binding and mass count as no value, since so strongly coupled a carrier may well trap itself and hop, which a large polaron's model doesn't describe.", "The remaining notes are on the crystal's structure and ground state.", "The crystal's relaxation moved far from the starting structure."]}, "run_times": {"this_property": ["r²SCAN+rVV10 finite-difference Γ-point phonons with their ground state (18 atoms, 36 k-points): 2.8 min on 16 vCPUs (Intel Xeon).", "r²SCAN DFPT permittivity and Born charges with their ground state (18 atoms, 36 k-points, further k-points of its own for the field's response): 22 s on 16 vCPUs (Intel Xeon).", "r²SCAN+rVV10 single point with band energies, 3 runs (18 atoms, 36 k-points): from 8 s (bands at 20 k-points) to 17 s (bands at 105 k-points) on 16 vCPUs (Intel Xeon), summing to 35 s.", "r²SCAN+rVV10 single point with band energies (18 atoms, 36 k-points, bands at 10 k-points): 20 s on 4 vCPUs (Intel Xeon).", "Together these used 61 vCPU-minutes."]}}